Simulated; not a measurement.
{"formula": "FeSeS", "space_group": "P2_13", "property": "orbital make-up of the electronic states", "method": {"name": "r²SCAN, with Löwdin's projections of the states", "program": "our DFT code", "known_error": "In our tests on 61 crystals, our DFT code and VASP agreed within 0.05 eV on a centre and 1 point on a share nine times in ten, but another choice of orbitals often changes a share by 10 to 60% of itself, and typically moves a centre by 0.1 eV, or by 0.3 for an early metal's d and 0.7 for a metal's p."}, "notes": ["Our DFT code projects the states on free atoms' orbitals, made orthogonal by Löwdin's method, and our own script averages over energy, so counts and shares are approximate.", "A shell's centre is the mean energy of the middle 80% of its filled states, over all its element's atoms, and its marks are the means around their 10% and 90% points. Its count includes its share of the bonds, so a formally empty shell has one too.", "Energies are from the valence-band top, and states are counted down to −12 eV, or −17 for Se 4p and S 3p. A shell may have gaps between its marks, so its centre is a mean and needn't be a level. Weight in a distant band can pull a mark far out, and the centre too.", "The shares of the highest filled and the lowest empty state are means over any states that are degenerate with them. Those within 0.3 eV can differ, since a flatter band nearby can outweigh that state.", "The rest of the states lies in shells that aren't named, such as most elements' outer s, or in no orbital, as between the atoms. Most metals' empty p shells aren't projected on, so their neighbours' counts and shares take in part of that weight.", "These states are calculated without spin–orbit coupling, which would split Se 4p."], "structure": {"cell": {"a": 5.589}, "sites": [["Fe", "4a", 0.2589, 0.2589, 0.2589], ["Se", "4a", 0.629, 0.629, 0.629], ["S", "4a", 0.8677, 0.8677, 0.8677]], "relaxed_in": "r²SCAN", "starting_structure": "a calculated one from the Open Quantum Materials Database"}, "values": {"filled_shells": {"Fe 3d": {"electrons_per_atom": 6.9, "centre_eV": -0.91, "lower_mark_eV": -3.7, "upper_mark_eV": -0.1}, "Se 4p": {"electrons_per_atom": 4.2, "centre_eV": -4.05, "lower_mark_eV": -7.6, "upper_mark_eV": -1.5}, "S 3p": {"electrons_per_atom": 4.4, "centre_eV": -4.32, "lower_mark_eV": -7.3, "upper_mark_eV": -1.7}}, "shares_within_0.3_eV_of_the_valence_band_top_percent": {"Fe 3d": 87, "Se 4p": 5, "S 3p": 4, "the rest": 3}, "shares_within_0.3_eV_of_the_conduction_band_bottom_percent": {"Se 4p": 43, "S 3p": 35, "Fe 3d": 12, "the rest": 9}, "shares_of_the_highest_filled_state_percent": {"Fe 3d": 88, "Se 4p": 4, "S 3p": 4, "the rest": 4}, "shares_of_the_lowest_empty_state_percent": {"Se 4p": 49, "S 3p": 39, "Fe 3d": 2, "the rest": 9}}, "ground_state": {"method": "r²SCAN", "program": "our DFT code", "energy_above_hull_meV_per_atom": 52, "magnetic_order": "none"}, "notes_on_the_results": {"notes": ["The remaining notes are on the crystal's structure and ground state.", "Another structure of this formula, one from Alexandria in space group P2_1/c, lies 25 meV per atom below the crystal.", "At its size, the gap in r²SCAN is typically 20 to 40% too narrow, by our tests, and can be under half the real one."]}, "run_times": {"this_property": ["Our DFT code, r²SCAN single point with density of states (12 atoms, 6×6×6 k-mesh, 10×10×10 k-mesh for the density of states): 27 s on 16 vCPUs (Intel Xeon)."]}}